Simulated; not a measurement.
{"molecule": "Ni(MeCp)(OH)", "what": "How hydroxo(methylcyclopentadienyl)nickel ionises, takes up an electron and breaks into ions, in the gas", "formula": "C6H8NiO", "ligands": {"MeCp": "methylcyclopentadienyl", "OH": "hydroxo"}, "about": "Each species is calculated as one molecule in vacuum, in its lowest form found. Molecules are chosen to fill series, and some have never been made.", "series": ["The ions of Ni(OH)X, in the gas", "The ions of Ni(MeCp)X, in the gas", "The ions of Ni(MeCp)₂₋ₙ(OH)ₙ, in the gas", "Ions by the loss of X from Ni(OH)X, in the gas", "Ions by the loss of MeCp from Ni(MeCp)X, in the gas", "Ions by the loss of OH from Ni(OH)X, in the gas", "Ions by the loss of X from Ni(MeCp)X, in the gas"], "method": {"program": "PySCF 2.15.1, with density fitting. Our own code converges most of its orbitals, by direct minimisation, moves the atoms, and does some of its sums in a faster order.", "structures": "Relaxed in ωB97X-D3(BJ) and def2-TZVP (def2-SVP on C and H past 12 atoms), with core potentials beyond Kr, and with diffuse s and p functions for an anion. Differences of its forces gave the harmonic vibrations. Hirshfeld's charges and spins rest on spherical, spin-restricted Hartree–Fock atoms in their ground configurations, with fractional fillings.", "search": "A neutral's shapes, conformers and spins were searched with the learned potential OrbMol-v2, and then with DFT. Each ion was relaxed in its likely spins, first in def2-SVP, from the neutral's structure, from forms that the potential proposed and, with up to 8 atoms, from stretched and bent ones. It's the lowest form that any start reached, even if its bonds changed. Other isomers weren't searched for, and may lie lower.", "energies": "Differences of single points on those structures, with all electrons and scalar relativity (X2C), in x2c-TZVPPall with diffuse s, p and d functions (on H, x2c-TZVPall with a diffuse s). Each electronic state is the lowest found in ωB97X-D3(BJ), and the other methods start from it. Open shells are unrestricted, and so is a singlet where that was found to lower it. The main method is ωB97M-V, whose VV10 term is added after convergence, and B2GP-PLYP is a double hybrid. Each species has the spin that is lowest in ωB97M-V, unless all three other functionals put another lower. PBE0, and r²SCAN more so, tend to spread a hole or an extra electron too widely, which makes such ions too stable. An anion counts only if it holds its electron, in ωB97M-V and at its own structure, since the energy of one that doesn't depends on the basis.", "CCSD(T)": "On BHandHLYP's determinant of the same state, in x2c-QZVPPall with diffuse s to f functions (on H, x2c-TZVPPall with diffuse s and p). The empty orbitals are cut to the natural ones with fillings over about 10⁻⁴, and MP2 adds the rest. The valence is correlated, with the outer core of groups 1 to 12 and the filled d shell of groups 13 and 14. It isn't extrapolated to a complete basis.", "shared_terms": "Every method's value includes the same spin–orbit shift, from two-component X2C with Boettger's screening, in a split-valence basis, with 30% exact and 70% non-collinear Slater exchange, whose spin part is scaled where a transition metal's spin would otherwise change. In tests that scaling itself lowered a state by up to 0.14 eV (2% of an ionisation energy), and which states had it isn't recorded. The shift can also miss much of a degenerate level's lowering, which matters most in small radicals of heavy metals. Adiabatic values and thresholds are for 0 K, with the same unscaled zero-point energies. Vertical ones have none. An affinity is positive where the anion lies below the neutral.", "neutrals_whose_search_was_refined_in_PBE0-D3(BJ)_in_dft": ["Ni(MeCp)(OH)", "MeCp", "Ni(MeCp)", "OH"]}, "checks_against_measurements": ["On 24 measured vertical ionisation energies of transition metals' compounds (d⁰ and d¹⁰ halides and oxides, metallocenes and two carbonyls), ωB97M-V is off by a mean of 0.22 eV (2.3%), which passes the limit of 5% that was set beforehand, as do its trends. It had no case like this one, so this counts as unchecked.", "On 23 measured adiabatic ionisation energies of transition metals' compounds (small oxides, carbonyls, Cp compounds and three monofluorides), ωB97M-V is off by a mean of 0.22 eV (2.9%), which passes the limit of 5% that was set beforehand, as do its trends. It had no case like this one, so this counts as unchecked.", "On 36 measured adiabatic electron affinities of transition metals' compounds (mostly oxides and carbonyls, with only two halides), ωB97M-V is off by a mean of 0.20 eV (9.8%), which passes the limit of 12% that was set beforehand, as do its trends. It had no case like this one, so this counts as unchecked.", "On 14 measured vertical detachment energies (two thirds of them of metal halides' closed-shell anions), ωB97M-V is off by a mean of 0.13 eV (2.7%), but that is too few to judge. It gave no value for 1 more. Its mean signed error is -2.0%, and its largest is 0.22 eV. Its differences between related molecules are 17% off, and 5 of the 5 that are clearly not zero have the right sign. The other methods' mean errors are PBE0-D3(BJ) 11.1% on 14, r²SCAN-D4 15.0% on 14, B2GP-PLYP-D3(BJ) 5.4% on 14, CCSD(T) 1.2% on 14.", "On 16 measured thresholds of dissociative ionisation (of halomethanes, three hydrides and three carbonyls), ωB97M-V is off by a mean of 0.25 eV (2.1%), which passes the limit of 3% that was set beforehand, as do its trends. It had no case like this one, so this counts as unchecked.", "Vertical affinities and the other thresholds have no check of their own."], "check_of_the_search": "120 of these molecules, of up to 25 atoms, were drawn at random and calculated again from other starts, with twice the search. Of 63 main-group ones, 59 kept their ionisation energies and adiabatic affinity within 0.05 eV (about 0.5% of an ionisation energy), and in 1 a value changed by over 0.2 eV or only one search found the ion. Of 57 with a transition metal, 54 kept their ionisation energies and adiabatic affinity within 0.05 eV (about 0.5% of an ionisation energy), and in none a value changed by over 0.2 eV or only one search found the ion.", "check_in_a_second_code": "Psi4 1.11 repeated ωB97M-V's single points for 56 small molecules drawn at random, from its own first guess and with no search for the electronic state. Of 99 adiabatic ionisation energies and affinities, 88 agree within 0.02 eV (about 0.2% of an ionisation energy, or 1% of an affinity), and 9 differ by over 0.1 eV. In 8 of those Psi4's total energies are the higher, as they would be if it stopped in a higher state. The median difference is 0.3 meV. ", "doubts": ["Some of these results are doubtful; see the notes after them."], "ionisation": {"vertical_ionisation_energy": {"eV": {"ωB97M-V": 8.12, "PBE0-D3(BJ)": 8.02, "r²SCAN-D4": 7.67, "B2GP-PLYP-D3(BJ)": 8.3, "CCSD(T)": 8.08}, "agreement": "They agree on its sign, and span 0.63 eV (8% of ωB97M-V's).", "of_which_eV": {"spin–orbit": 0.0}}, "adiabatic_ionisation_energy": {"eV": {"ωB97M-V": 7.85, "PBE0-D3(BJ)": 7.74, "r²SCAN-D4": 7.37, "B2GP-PLYP-D3(BJ)": 8.01, "CCSD(T)": 7.75}, "agreement": "They agree on its sign, and span 0.64 eV (8% of ωB97M-V's).", "of_which_eV": {"zero-point": 0.0, "spin–orbit": 0.0}}, "the_ion's_relaxation_from_the_neutral's_structure_in_ωB97M-V_eV": -0.27, "the_orbital_that_is_emptied_in_ωB97M-V": {"percent_on": {"C 2p": 78, "Ni 3d": 12}, "rms_radius_Å": 1.9, "without_that_electron_it_is_a": "doublet"}}, "attachment": {"vertical_electron_affinity": {"eV": {"ωB97M-V": 0.61, "PBE0-D3(BJ)": 0.49, "r²SCAN-D4": 0.53, "B2GP-PLYP-D3(BJ)": 1.25, "CCSD(T)": 0.79}, "agreement": "They agree on its sign, and span 0.76 eV (125% of ωB97M-V's).", "of_which_eV": {"spin–orbit": 0.01}}, "adiabatic_electron_affinity": {"eV": {"ωB97M-V": 1.0, "PBE0-D3(BJ)": 0.9, "r²SCAN-D4": 0.86, "B2GP-PLYP-D3(BJ)": 1.64, "CCSD(T)": 1.05}, "agreement": "They agree on its sign, and span 0.78 eV (78% of ωB97M-V's).", "of_which_eV": {"zero-point": 0.07, "spin–orbit": 0.0}}, "anion's_vertical_detachment_energy": {"eV": {"ωB97M-V": 1.63, "PBE0-D3(BJ)": 1.48, "r²SCAN-D4": 1.46, "B2GP-PLYP-D3(BJ)": 2.25, "CCSD(T)": 1.81}, "agreement": "They agree on its sign, and span 0.79 eV (48% of ωB97M-V's).", "of_which_eV": {"spin–orbit": 0.0}}, "the_ion's_relaxation_from_the_neutral's_structure_in_ωB97M-V_eV": -0.32, "the_extra_electron's_orbital_in_the_relaxed_anion_in_ωB97M-V": {"percent_on": {"Ni 3d": 73, "Ni 4s": 13, "C 2p": 11}, "rms_radius_Å": 1.4, "without_that_electron_it_is_a": "triplet"}}, "breaking": {"a_threshold_is": "The least energy that an electron has to bring, for two parts at rest in their lowest forms. An ion can appear later than that, since no barrier or rate of breaking is calculated, and attachment happens only at the molecule's resonances, which aren't calculated either. A negative threshold means that the step gives out energy. To break a bond into neutrals or an ion pair, an electron usually has to excite the molecule first, which can take several eV more than the energy given. Only the breaks that are listed were calculated, and another, such as one within a ligand or the loss of H2 or HX, may need less.", "breaks": [{"parts": [{"species": "Ni(OH)", "name": "hydroxonickel", "spins": {"Ni(OH)": "doublet", "Ni(OH)⁺": "triplet", "Ni(OH)⁻": "triplet"}, "in_ωB97M-V_eV": {"adiabatic ionisation energy": 8.36, "adiabatic electron affinity": 0.98}}, {"species": "MeCp", "name": "methylcyclopentadienyl radical", "spins": {"MeCp": "doublet", "MeCp⁺": "triplet", "MeCp⁻": "singlet"}, "in_ωB97M-V_eV": {"adiabatic ionisation energy": 8.0, "adiabatic electron affinity": 1.6}}], "thresholds": [{"bond dissociation energy at 0 K": "Ni(MeCp)(OH) → Ni(OH) + MeCp", "eV": {"ωB97M-V": 3.37, "PBE0-D3(BJ)": 3.42, "r²SCAN-D4": 3.62, "B2GP-PLYP-D3(BJ)": 3.78, "CCSD(T)": 3.89}, "agreement": "They agree on its sign, and span 0.52 eV (15% of ωB97M-V's).", "of_which_eV": {"zero-point": -0.14, "spin–orbit": -0.01}}, {"dissociative ionisation": "e⁻ + Ni(MeCp)(OH) → Ni(OH)⁺ + MeCp + 2 e⁻", "eV": {"ωB97M-V": 11.73, "PBE0-D3(BJ)": 11.72, "r²SCAN-D4": 11.92, "B2GP-PLYP-D3(BJ)": 11.85, "CCSD(T)": 12.25}, "agreement": "They agree on its sign, and span 0.53 eV (5% of ωB97M-V's).", "of_which_eV": {"zero-point": -0.15, "spin–orbit": -0.01}, "dissociation_energy_of_Ni(MeCp)(OH)⁺_into_these_in_ωB97M-V_eV": 3.88}, {"dissociative ionisation": "e⁻ + Ni(MeCp)(OH) → Ni(OH) + MeCp⁺ + 2 e⁻", "eV": {"ωB97M-V": 11.37, "PBE0-D3(BJ)": 11.32, "r²SCAN-D4": 11.46, "B2GP-PLYP-D3(BJ)": 11.66, "CCSD(T)": 11.98}, "agreement": "They agree on its sign, and span 0.66 eV (6% of ωB97M-V's).", "of_which_eV": {"zero-point": -0.11, "spin–orbit": -0.01}, "dissociation_energy_of_Ni(MeCp)(OH)⁺_into_these_in_ωB97M-V_eV": 3.52}, {"dissociative attachment": "e⁻ + Ni(MeCp)(OH) → Ni(OH)⁻ + MeCp", "eV": {"ωB97M-V": 2.39, "PBE0-D3(BJ)": 2.33, "r²SCAN-D4": 2.44, "B2GP-PLYP-D3(BJ)": 2.61, "CCSD(T)": 2.81}, "agreement": "They agree on its sign, and span 0.48 eV (20% of ωB97M-V's).", "of_which_eV": {"zero-point": -0.16, "spin–orbit": -0.01}, "dissociation_energy_of_Ni(MeCp)(OH)⁻_into_these_in_ωB97M-V_eV": 3.39}, {"dissociative attachment": "e⁻ + Ni(MeCp)(OH) → Ni(OH) + MeCp⁻", "eV": {"ωB97M-V": 1.77, "PBE0-D3(BJ)": 1.87, "r²SCAN-D4": 2.11, "B2GP-PLYP-D3(BJ)": 2.13, "CCSD(T)": 2.24}, "agreement": "They agree on its sign, and span 0.47 eV (27% of ωB97M-V's).", "of_which_eV": {"zero-point": -0.16, "spin–orbit": -0.01}, "dissociation_energy_of_Ni(MeCp)(OH)⁻_into_these_in_ωB97M-V_eV": 2.77}, {"ion pair": "e⁻ + Ni(MeCp)(OH) → Ni(OH)⁺ + MeCp⁻ + e⁻", "eV": {"ωB97M-V": 10.13, "PBE0-D3(BJ)": 10.18, "r²SCAN-D4": 10.42, "B2GP-PLYP-D3(BJ)": 10.19, "CCSD(T)": 10.59}, "agreement": "They agree on its sign, and span 0.46 eV (5% of ωB97M-V's).", "of_which_eV": {"zero-point": -0.17, "spin–orbit": -0.01}}]}, {"parts": [{"species": "Ni(MeCp)", "name": "(methylcyclopentadienyl)nickel", "spins": {"Ni(MeCp)": "doublet", "Ni(MeCp)⁺": "triplet", "Ni(MeCp)⁻": "triplet"}, "in_ωB97M-V_eV": {"adiabatic ionisation energy": 6.71, "adiabatic electron affinity": 0.61}}, {"species": "OH", "name": "hydroxyl radical", "spins": {"OH": "doublet", "OH⁺": "triplet", "OH⁻": "singlet"}, "in_ωB97M-V_eV": {"adiabatic ionisation energy": 12.98, "adiabatic electron affinity": 1.7}}], "thresholds": [{"bond dissociation energy at 0 K": "Ni(MeCp)(OH) → Ni(MeCp) + OH", "eV": {"ωB97M-V": 4.03, "PBE0-D3(BJ)": 4.1, "r²SCAN-D4": 4.42, "B2GP-PLYP-D3(BJ)": 3.58, "CCSD(T)": 4.17}, "agreement": "They agree on its sign, and span 0.84 eV (21% of ωB97M-V's).", "of_which_eV": {"zero-point": -0.16, "spin–orbit": -0.03}}, {"dissociative ionisation": "e⁻ + Ni(MeCp)(OH) → Ni(MeCp)⁺ + OH + 2 e⁻", "eV": {"ωB97M-V": 10.74, "PBE0-D3(BJ)": 10.64, "r²SCAN-D4": 10.78, "B2GP-PLYP-D3(BJ)": 10.77, "CCSD(T)": 10.9}, "agreement": "They agree on its sign, and span 0.26 eV (2% of ωB97M-V's).", "of_which_eV": {"zero-point": -0.1, "spin–orbit": 0.0}, "dissociation_energy_of_Ni(MeCp)(OH)⁺_into_these_in_ωB97M-V_eV": 2.89}, {"dissociative ionisation": "e⁻ + Ni(MeCp)(OH) → Ni(MeCp) + OH⁺ + 2 e⁻", "eV": {"ωB97M-V": 17.0, "PBE0-D3(BJ)": 17.06, "r²SCAN-D4": 17.41, "B2GP-PLYP-D3(BJ)": 16.51, "CCSD(T)": 17.1}, "agreement": "They agree on its sign, and span 0.90 eV (5% of ωB97M-V's).", "of_which_eV": {"zero-point": -0.2, "spin–orbit": -0.03}, "dissociation_energy_of_Ni(MeCp)(OH)⁺_into_these_in_ωB97M-V_eV": 9.15}, {"dissociative attachment": "e⁻ + Ni(MeCp)(OH) → Ni(MeCp)⁻ + OH", "eV": {"ωB97M-V": 3.41, "PBE0-D3(BJ)": 3.35, "r²SCAN-D4": 3.51, "B2GP-PLYP-D3(BJ)": 2.87, "CCSD(T)": 3.43}, "agreement": "They agree on its sign, and span 0.64 eV (19% of ωB97M-V's).", "of_which_eV": {"zero-point": -0.22, "spin–orbit": -0.04}, "dissociation_energy_of_Ni(MeCp)(OH)⁻_into_these_in_ωB97M-V_eV": 4.41}, {"dissociative attachment": "e⁻ + Ni(MeCp)(OH) → Ni(MeCp) + OH⁻", "eV": {"ωB97M-V": 2.32, "PBE0-D3(BJ)": 2.52, "r²SCAN-D4": 2.8, "B2GP-PLYP-D3(BJ)": 1.84, "CCSD(T)": 2.39}, "agreement": "They agree on its sign, and span 0.96 eV (41% of ωB97M-V's).", "of_which_eV": {"zero-point": -0.16, "spin–orbit": -0.03}, "dissociation_energy_of_Ni(MeCp)(OH)⁻_into_these_in_ωB97M-V_eV": 3.32}, {"ion pair": "e⁻ + Ni(MeCp)(OH) → Ni(MeCp)⁺ + OH⁻ + e⁻", "eV": {"ωB97M-V": 9.03, "PBE0-D3(BJ)": 9.06, "r²SCAN-D4": 9.17, "B2GP-PLYP-D3(BJ)": 9.03, "CCSD(T)": 9.12}, "agreement": "They agree on its sign, and span 0.14 eV (2% of ωB97M-V's).", "of_which_eV": {"zero-point": -0.09, "spin–orbit": 0.0}}]}], "notes": ["In ωB97M-V the lowest dissociative ionisation here is e⁻ + Ni(MeCp)(OH) → Ni(MeCp)⁺ + OH + 2 e⁻, at 10.74 eV. It's the lowest in the other methods too.", "In ωB97M-V the lowest dissociative attachment here is e⁻ + Ni(MeCp)(OH) → Ni(OH) + MeCp⁻, at 1.77 eV. Another is lower in B2GP-PLYP-D3(BJ)."]}, "structures": [{"species": "Ni(MeCp)(OH)", "spin": "triplet", "⟨S²⟩_in_ωB97M-V": 2.01, "spins_relaxed": ["singlet", "triplet"], "electronic_energies_of_other_low_spins_over_this_one_eV": {"singlet": {"ωB97M-V": 0.5, "PBE0-D3(BJ)": 0.46, "r²SCAN-D4": 0.38, "B2GP-PLYP-D3(BJ)": 0.53, "note": "This is a mixture of spins (⟨S²⟩ is 1.01 in ωB97M-V), so the pure singlet's gap may differ much. It's probably about twice as large."}}, "in_ωB97X-D3(BJ)": {"parts": [{"part": "Ni", "count": 1, "Hirshfeld_charge_e": 0.3, "Hirshfeld_spin": 1.48}, {"part": "MeCp", "count": 1, "distances_Å": {"Ni–C": [2.147, 2.152, 2.161, 2.168, 2.185]}, "Hirshfeld_charge_e": -0.03, "Hirshfeld_spin": 0.32}, {"part": "OH", "count": 1, "distances_Å": {"Ni–O": 1.761}, "Hirshfeld_charge_e": -0.27, "Hirshfeld_spin": 0.2}], "angles_degrees": {"MeCp–Ni–O": [164]}, "zero_point_energy_eV": 3.401, "atoms_Å": "Ni 0.000 0.000 0.000; C 1.252 1.586 -0.765; C 1.030 1.822 0.626; C 0.380 3.034 1.231; C 1.559 0.702 1.333; C 2.105 -0.215 0.388; C 1.915 0.333 -0.911; H 0.946 2.249 -1.575; H -0.121 2.784 2.179; H 1.130 3.813 1.443; H -0.368 3.466 0.550; H 1.528 0.565 2.415; H 2.571 -1.173 0.620; H 2.211 -0.130 -1.853; O -1.691 -0.470 0.147; H -2.363 -0.009 0.652"}}, {"species": "Ni(MeCp)(OH)⁺", "spin": "doublet", "⟨S²⟩_in_ωB97M-V": 1.08, "spins_relaxed": ["doublet", "quartet"], "starts_relaxed": {"by the learned potential": 48, "by DFT": 6}, "in_ωB97X-D3(BJ)": {"parts": [{"part": "Ni", "count": 1, "Hirshfeld_charge_e": 0.42, "Hirshfeld_spin": 1.08}, {"part": "MeCp", "count": 1, "distances_Å": {"Ni–C": [2.076, 2.135, 2.135, 2.154, 2.154]}, "Hirshfeld_charge_e": 0.68, "Hirshfeld_spin": -0.34}, {"part": "OH", "count": 1, "distances_Å": {"Ni–O": 1.691}, "Hirshfeld_charge_e": -0.1, "Hirshfeld_spin": 0.26}], "angles_degrees": {"MeCp–Ni–O": [156]}, "zero_point_energy_eV": 3.397, "atoms_Å": "Ni 0.000 0.000 0.000; C 1.182 1.550 -0.871; C 0.916 1.781 0.545; C 0.217 2.952 1.126; C 1.550 0.697 1.292; C 2.115 -0.177 0.369; C 1.886 0.354 -0.979; H 0.840 2.188 -1.687; H -0.248 2.711 2.092; H 0.975 3.737 1.308; H -0.528 3.366 0.434; H 1.531 0.587 2.377; H 2.624 -1.116 0.595; H 2.198 -0.131 -1.906; O -1.667 -0.185 0.217; H -2.417 0.313 0.558"}}, {"species": "Ni(MeCp)(OH)⁻", "spin": "doublet", "⟨S²⟩_in_ωB97M-V": 0.76, "spins_relaxed": ["doublet", "quartet"], "starts_relaxed": {"by the learned potential": 26, "by DFT": 4}, "in_ωB97X-D3(BJ)": {"parts": [{"part": "Ni", "count": 1, "Hirshfeld_charge_e": 0.04, "Hirshfeld_spin": 0.91}, {"part": "MeCp", "count": 1, "distances_Å": {"Ni–C": [2.057, 2.283, 2.284, 2.689, 2.69]}, "Hirshfeld_charge_e": -0.61, "Hirshfeld_spin": 0.04}, {"part": "OH", "count": 1, "distances_Å": {"Ni–O": 1.85}, "Hirshfeld_charge_e": -0.42, "Hirshfeld_spin": 0.05}], "angles_degrees": {"MeCp–Ni–O": [160]}, "zero_point_energy_eV": 3.327, "atoms_Å": "Ni 0.000 0.000 0.000; C 1.856 1.094 -0.758; C 1.532 1.219 0.632; C 1.100 2.478 1.340; C 1.909 -0.017 1.252; C 2.541 -0.840 0.271; C 2.508 -0.161 -0.958; H 1.727 1.879 -1.507; H 0.511 2.245 2.241; H 1.970 3.088 1.655; H 0.471 3.104 0.686; H 1.827 -0.236 2.320; H 2.905 -1.858 0.434; H 2.844 -0.557 -1.921; O -1.648 -0.753 -0.372; H -1.513 -1.584 -0.841"}}], "notes_on_the_results": {"doubts": ["ωB97M-V is 0.60 eV from CCSD(T) for e⁻ + Ni(MeCp)(OH) → Ni(OH) + MeCp⁺ + 2 e⁻ (and over 0.35 eV for 5 more thresholds), so the main value is unsure.", "The double hybrid lies 0.64 eV outside the other functionals' range for the adiabatic electron affinity (and over 0.6 eV for the anion's vertical detachment energy and the vertical electron affinity). Either side may be wrong, as where one determinant describes a species badly.", "In ωB97M-V, Ni(MeCp)(OH)⁺ is a mixture of spins (⟨S²⟩ is 1.08, against 0.75 for a pure doublet), and no energy is corrected for that.", "In the reference determinant of CCSD(T), Ni(OH) is a mixture of spins (⟨S²⟩ is 1.36, against 0.75 for a pure doublet), which makes CCSD(T) and B2GP-PLYP-D3(BJ) less sure.", "In B2GP-PLYP-D3(BJ), Ni(OH) slid away from the electronic state that it started in.", "The methods disagree on the spin of Ni(OH)⁻: the singlet is lower in B2GP-PLYP-D3(BJ), by up to 0.42 eV. The relaxed Ni(OH)⁻ is taken as the triplet in every method.", "The methods disagree on the spin of MeCp⁺: the singlet is lower in ωB97M-V, by up to 0.04 eV. The relaxed MeCp⁺ is taken as the triplet in every method.", "The methods disagree on the spin of Ni(MeCp)⁺: the singlet is lower in B2GP-PLYP-D3(BJ), by up to 0.11 eV. The relaxed Ni(MeCp)⁺ is taken as the triplet in every method.", "The singlet of Ni(MeCp)⁻ lies too close to its triplet to be sure of its spin.", "In ωB97M-V, Ni(MeCp)(OH)⁺ at the neutral's structure is a mixture of spins (⟨S²⟩ is 1.23, against 0.75 for a pure doublet), and no energy is corrected for that."]}, "run_times": ["ωB97X-D3(BJ) relaxations of a neutral species, with its vibrations, and its single points in four functionals and with spin–orbit coupling, and its ions at that structure, its Hartree–Fock orbitals and its dipole in small fields, in PySCF, 2 runs (14 to 16 atoms): 1,787 to 2,218 s each on 8 vCPUs (AMD EPYC).", "CCSD(T) in a quadruple-zeta basis, in PySCF, 12 runs (14 to 16 atoms): 3,182 to 12,326 s each on 32 vCPUs (AMD EPYC, Intel Xeon).", "search over the ions' shapes, conformers and spins, with the learned potential OrbMol-v2, 4 runs (3 to 16 atoms): 18 to 146 s each on 4 vCPUs (AMD EPYC, Intel Xeon).", "ωB97X-D3(BJ) relaxations of a cation, with its vibrations, and its single points in four functionals and with spin–orbit coupling, in PySCF, 2 runs (14 to 16 atoms): 1,284 to 1,355 s each on 8 vCPUs (AMD EPYC, Intel Xeon).", "ωB97X-D3(BJ) relaxations of an anion, with its vibrations, and its single points in four functionals and with spin–orbit coupling, in PySCF, 2 runs (14 to 16 atoms): 1,949 to 2,923 s each on 8 vCPUs (AMD EPYC).", "search over shapes, conformers and spins, with the learned potential OrbMol-v2 (3 atoms): 11 s on 4 vCPUs (AMD EPYC).", "ωB97X-D3(BJ) relaxations of a neutral species, with its vibrations, and its single points in four functionals and with spin–orbit coupling, and its ions at that structure, its Hartree–Fock orbitals and its dipole in small fields, in PySCF, 3 runs (2 to 13 atoms): 21 to 669 s each on 4 vCPUs (AMD EPYC).", "CCSD(T) in a quadruple-zeta basis, in PySCF, 9 runs (3 to 13 atoms): 133 to 767 s each on 8 vCPUs (AMD EPYC).", "ωB97X-D3(BJ) relaxations of a cation, with its vibrations, and its single points in four functionals and with spin–orbit coupling, in PySCF, 3 runs (2 to 13 atoms): 16 to 481 s each on 4 vCPUs (AMD EPYC).", "ωB97X-D3(BJ) relaxations of an anion, with its vibrations, and its single points in four functionals and with spin–orbit coupling, in PySCF, 3 runs (2 to 13 atoms): 16 to 534 s each on 4 vCPUs (AMD EPYC).", "CCSD(T) in a quadruple-zeta basis, in PySCF, 3 runs (2 atoms): 8 s each on 4 vCPUs (AMD EPYC)."]}